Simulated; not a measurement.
{"formula": "La11Co4Ge6", "space_group": "C2/m", "property": "orbital make-up of the electronic states", "method": {"name": "r²SCAN, with Löwdin's projections of the states", "program": "our DFT code", "known_error": "In our tests on 61 crystals, our DFT code and VASP agreed within 0.05 eV on a centre and 1 point on a share nine times in ten, but another choice of orbitals often changes a share by 10 to 60% of itself, and typically moves a centre by 0.1 eV, or by 0.3 for an early metal's d and 0.7 for a metal's p."}, "notes": ["Our DFT code projects the states on free atoms' orbitals, made orthogonal by Löwdin's method, and our own script averages over energy, so counts and shares are approximate.", "A shell's centre is the mean energy of the middle 80% of its filled states, over all its element's atoms, and its marks are the means around their 10% and 90% points. Its count includes its share of the bonds, so a formally empty shell has one too.", "Energies are from the Fermi level, and states are counted down to −12 eV, or −17 for La 5d, Ge 4s and Ge 4p. A shell may have gaps between its marks, so its centre is a mean and needn't be a level. Weight in a distant band can pull a mark far out, and the centre too.", "Densities of states are of both spins, and are converged to about 5%, except beside narrow peaks and in dips. Those at the Fermi level are averaged over about 0.1 eV, so beside a steep edge they take in its tail.", "The rest of the states lies in shells that aren't named, such as most elements' outer s, or in no orbital, as between the atoms. Most metals' empty p shells aren't projected on, so their neighbours' counts and shares take in part of that weight.", "The d shell of La is wide enough to take in part of the neighbours' states, so its weight in the filled states and at the Fermi level can be too high.", "The f shell of La is empty in the free atom, so its count is mixed in from other states, and its weight in the filled states and at the Fermi level depends much on the projection.", "The remaining notes are on the crystal's structure and ground state.", "r²SCAN puts the magnetic metals Cr, Fe and Co too low in energy beside many of their compounds, so one that has been made can seem unstable, most of all where that element is among its competing phases.", "r²SCAN can give a metal moments that are too large, or that the real one lacks, and can choose the wrong order."], "caution": "The crystal's structure or ground state is in some doubt; see the notes after the results.", "structure": {"cell": {"a": 18.733, "b": 4.357, "c": 14.213, "beta": 105.57}, "sites": [["La", "2a", 0, 0, 0], ["La", "4i", 0.093, 0, 0.2883], ["La", "4i", 0.1415, 0, 0.8498], ["La", "4i", 0.215, 0, 0.6005], ["La", "4i", 0.3415, 0, 0.8979], ["La", "4i", 0.4522, 0, 0.3755], ["Co", "4i", 0.0546, 0, 0.4784], ["Co", "4i", 0.2431, 0, 0.0345], ["Ge", "4i", 0.261, 0, 0.2306], ["Ge", "4i", 0.3712, 0, 0.5466], ["Ge", "4i", 0.4873, 0, 0.1519]], "relaxed_in": "r²SCAN", "starting_structure": "a guess, made by putting other elements into another crystal's structure, and relaxing or resizing it with learned potentials"}, "values": {"filled_shells": {"La 5d": {"electrons_per_atom": 2.1, "centre_eV": -1.69, "lower_mark_eV": -5.5, "upper_mark_eV": -0.4}, "La 4f": {"electrons_per_atom": 0.2, "centre_eV": -1.21, "lower_mark_eV": -3.5, "upper_mark_eV": -0.3}, "Co 3d": {"electrons_per_atom": 7.8, "centre_eV": -2.02, "lower_mark_eV": -3.4, "upper_mark_eV": -0.7}, "Ge 4s": {"electrons_per_atom": 1.4, "centre_eV": -7.81, "lower_mark_eV": -8.2, "upper_mark_eV": -6.6}, "Ge 4p": {"electrons_per_atom": 3.1, "centre_eV": -1.6, "lower_mark_eV": -3.0, "upper_mark_eV": -0.5}}, "states_at_the_fermi_level_per_eV_per_atom": 0.47, "mean_states_per_eV_per_atom_in_ranges_from_the_fermi_level": {"−1.5 to 0 eV": 1.07, "−0.3 to 0 eV": 0.55, "0 to 0.3 eV": 0.54, "0 to 1.5 eV": 0.93}, "shares_at_the_fermi_level_percent": {"La 5d": 53, "Co 3d": 21, "Ge 4p": 11, "La 4f": 5, "the rest": 10}, "states_at_the_fermi_level_per_eV_per_atom_of_its_element": {"La 5d": 0.47, "La 4f": 0.049, "Co 3d": 0.51, "Ge 4s": 0.005, "Ge 4p": 0.19}}, "ground_state": {"method": "r²SCAN", "program": "our DFT code", "energy_above_hull_meV_per_atom": 34, "magnetic_order": "ferrimagnetic", "kind_of_order_is_decided_in_this_method": false}, "notes_on_the_results": {"notes": ["Within 1.5 eV of the Fermi level the density of states, per eV and atom and averaged over about 0.1 eV, is highest (1.41) at the lower end of that range. Within 1.5 eV of the Fermi level it is lowest (0.47) at the Fermi level.", "The remaining notes are on the crystal's structure and ground state.", "The magnetic order is undecided, since the lowest states are too close to rank with confidence."]}, "run_times": {"this_property": ["Our DFT code, r²SCAN single point with density of states (21 atoms, 243 k-points, 1,280-point k-mesh for the density of states, spin-polarised): 20 min on 16 vCPUs (Intel Xeon)."]}}